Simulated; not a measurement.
{"formula": "LaCuOS", "space_group": "P4/nmm", "property": "point defect", "of": {"defect": "Cu vacancy"}, "method": {"name": "DD-RSH-CAM supercell at one k-point, with the atoms held where r²SCAN left them after a search in PBEsol, and corrected for its size", "program": "VASP 6.6.1, with our DFT code for the band gap and the permittivities, and pydefect 0.10.1 for the correction"}, "notes": ["Charges from +1 to −1 were calculated, in a supercell of 64 atoms whose images lie 11.3 Å apart. There, at one mean-value k-point, away from Γ, VASP relaxed seven defect structures with PBEsol, and then, with r²SCAN, the best at each charge that the defect held. A relaxation stops, often at its first step in the second functional, once it is predicted to gain under 4 meV more in the first or 8 meV in the second, and that gain is counted. One that runs out of steps may have up to 50 meV left. The size correction (after Kumagai and Oba) uses a static permittivity of 17 to 23 by axis.", "A shallow level's depth isn't the hybrid's own, since the model takes its mass and permittivity from the study in r²SCAN.", "The remaining notes are on the crystal's structure and ground state.", "r²SCAN puts Cu's and Ag's filled d levels too high, so such a compound's gap is typically 0.6 to 1.1 eV too narrow, and can close."], "caution": "Some of these results are doubtful; see the notes after them.", "values": {"host_band_gap_eV": 3.54, "stable_charges": [0, -1], "transition_levels": [{"charges": "0/-1", "above_valence_band_eV": 0.04, "below_conduction_band_eV": 3.5, "kind": "shallow acceptor"}]}, "structure": {"origin_choice": 2, "cell": {"a": 3.98, "c": 8.536}, "sites": [["La", "2c", 0.25, 0.25, 0.3515], ["Cu", "2a", 0.75, 0.25, 0], ["O", "2b", 0.75, 0.25, 0.5], ["S", "2c", 0.25, 0.25, 0.8419]], "relaxed_in": "r²SCAN", "starting_structure": "a measured one from the Crystallography Open Database"}, "ground_state": {"method": "r²SCAN", "program": "our DFT code", "energy_above_hull_meV_per_atom": 0, "magnetic_order": "none"}, "notes_on_the_results": {"notes": ["VASP then ran DD-RSH-CAM on two of the defect's structures and on the perfect cell, with the atoms held. Those are the states that were stable in r²SCAN or might become so, and the hybrid hasn't tested any other charge. The valence-band top is the perfect cell's highest level, moved by r²SCAN's step from its k-point to the true top, and the gap of 3.5 eV is DD-RSH-CAM's by our DFT code. DD-RSH-CAM's share of exact exchange falls from 100% at short range to 15% at long range, which is the inverse of the crystal's electronic permittivity, and is half way between at 0.3 Å. In our tests DD-RSH-CAM gives Cu₂O its measured gap, but makes those of CuCl, CuBr and CuI 0.5 to 0.8 eV too wide.", "As the Fermi level rises through the gap, the defect's charge goes from 0 to −1. (0/−1) is shallow: no deeper state of its hole was found, and a hydrogen-like model with a calculated band mass of 1.2 free-electron masses binds it by roughly 0.04 eV. No positive state was found to be stable in the gap.", "Counting from the valence-band top, the study from r²SCAN's energies, in HSE06's gap of 2.9 eV, has (0/−1) shallow, about 0.04 eV from the valence-band top by a hydrogen-like model.", "At a charge of −1, its 4 nearest S (at first 2.40 Å away) move about 0.05 Å outwards, and its 4 nearest Cu (at first 2.81 Å away) move about 0.05 Å inwards.", "In DD-RSH-CAM some of the charge is in a band at a charge of 0, so that state is left out.", "Much of the conduction-band bottom lies on La, whose 4f levels r²SCAN misplaces, so the defect's levels are less sure than usual.", "These further numbers aren't settled. A state at a charge of 0 isn't counted, since some of the charge is in a band. If it is counted, then by DD-RSH-CAM's own states, at 0 and −1, (0/−1) lies 0.32 eV above the valence-band top. The energy of so spread a hole depends on the cell. At its one k-point, the perfect crystal's highest filled level lies 0.11 eV below the valence-band top, and the hole gains up to 0.26 eV by exchange with itself."], "on_the_method": {"known_error": "This sort of defect wasn't checked systematically, but donors' levels deeper than 0.1 eV were 0.4 eV from measured ones on average, and anion vacancies' 0.2 eV."}}, "run_times": {"this_property": ["Our DFT code, r²SCAN DFPT permittivity and Born charges with their ground state (8 atoms, 100 k-points, further k-points of its own for the field's response): 58 s on 4 vCPUs (Intel Xeon).", "Our DFT code, RPA@r²SCAN dielectric matrix at one q-point with its ground state (8 atoms, 4 k-points, 1,213 empty bands, 150 eV screening cutoff): 17 s on 16 vCPUs (Intel Xeon).", "Our DFT code, DD-RSH-CAM single point (8 atoms, 64 k-points): 32 s on 16 vCPUs (Intel Xeon).", "Our DFT code, r²SCAN single point (8 atoms, 64 k-points): 6 s on 4 vCPUs (AMD EPYC).", "Our DFT code, HSE06 single point (8 atoms, 64 k-points): 16 s on 16 vCPUs (AMD EPYC).", "Our DFT code, r²SCAN single point with band energies (8 atoms, 128 k-points, bands at 4 k-points): 6 s on 4 vCPUs (AMD EPYC).", "Our DFT code, r²SCAN DFPT Γ-point phonons, permittivity and Born charges with their ground state (8 atoms, 100 k-points, further k-points of its own for the field's response): 33 s on 16 vCPUs (AMD EPYC).", "pydefect, finite-size charge corrections, 7 runs: 2 to 3 s each on 4 vCPUs, summing to 18 s.", "Its runs, timed or not, include those on the perfect crystal, and the semilocal search for the defect's structures."]}}